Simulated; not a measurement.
{"material": "amorphous Y₀.₉La₀.₁O₁.₅ on 4H-SiC", "family": "amorphous insulators on GaN and silicon carbide", "design": {"channel": "4H-SiC", "host": "Y", "guest": "La", "share": 0.1, "nitrogen": 0}, "what": "one periodic stack of partly crystallised Y₀.₉La₀.₁O₁.₅ and 4H-SiC(0001), with two interfaces", "formula": "La4Y32C120H24O66Si120", "method": "Quenched from the melt with the learned potential PET-MAD, and partly relaxed in r²SCAN with the channel's inner planes held. The barriers use this stack's line-up, HSE06 edges for the channel, and dielectric-dependent PBE0 edges for the vibrating glass. The channel is two mirrored halves, whose backs are capped with hydrogen and face each other across a gap.", "check_against_measurements": {"summary": "Barriers for holes were compared with 18 photoemission values from three groups, mostly of simple oxides on GaN. A change of insulator within one group's values was 0.63 eV off, against 1.03 eV for predicting no change, but among the metal oxides alone it was hardly better than predicting no change. Barriers for electrons failed the same check (1.6 eV off, no better than no change), and oxynitrides, the interface's own dipole and the other properties are unchecked.", "properties": {"barrier for holes": {"bar": "missed, with an error in a change of 0.63 eV, where 0.5 was allowed and predicting no change gives 1.03", "least_change_taken_as_resolved": "0.65 eV"}}, "failed": {"barrier for electrons": "an error in a change of 1.63 eV, against a bar of 0.50 and 1.60 for predicting no change"}}, "known_limit": "Against 12 measured cases on GaN and SiC, ten of this method's conduction edges were within about 0.8 eV, as often high as low. MgO's was about 3 eV too low, and that of an oxide of Al and Ti 1.5 eV too high. So a change in the barrier for electrons between insulators was no better than predicting none.", "caveats": ["By our own rule, a cell is partly crystallised if its cations' strongest Bragg peak is over half a perfect crystal's. Glassy ones have 0.15 to 0.4 of it, and some lie between.", "The hybrid's gaps of these glasses can miss those of real films by about 2 eV either way. Silica's is 9.9 eV against a measured 8.9 (Afanas'ev and Stesmans, 2000), and MgO's barriers on GaN are 2.3 eV for holes and 0.1 for electrons, against a measured 1.2 and 2.8 (Supardan and colleagues, 2019)."], "caution": "Some of these results are doubtful; see the notes after them.", "quench_ps": 13.8, "partly_crystallised": true, "strongest_bragg_peak_of_the_cations": 0.78, "barriers_ev": {"electrons": -0.008, "holes": 2.434}, "r2scan_gap_at_one_k_point_ev": 1.557, "largest_force_left_ev_angstrom": 0.062, "structure_from_learned_potential": {"lattice_angstrom": [[9.228, 5.328, 0.0], [-9.228, 5.328, 0.0], [0.0, 0.0, 45.32]], "sites_fractional": [["Si", 0.9956, 0.4991, 0.6066], ["Si", 0.1655, 0.8328, 0.6066], ["Si", 0.0022, 0.0011, 0.6036], ["Si", 0.1686, 0.3341, 0.6048], ["Si", 0.329, 0.6648, 0.6055], ["Si", 0.3376, 0.1677, 0.6062], ["Si", 0.4992, 0.5027, 0.6059], ["Si", 0.666, 0.8334, 0.6037], ["Si", 0.5051, 0.0009, 0.6047], ["Si", 0.6675, 0.3331, 0.604], ["Si", 0.8299, 0.6676, 0.6045], ["Si", 0.836, 0.1615, 0.6049], ["C", 0.1632, 0.6655, 0.5921], ["C", 0.3345, 0.9996, 0.5923], ["C", 0.171, 0.1683, 0.5912], ["C", 0.3333, 0.501, 0.5912], ["C", 0.4974, 0.8312, 0.591], ["C", 0.5002, 0.335, 0.5917], ["C", 0.6639, 0.666, 0.5905], ["C", 0.8341, 0.9977, 0.5898], ["C", 0.6704, 0.167, 0.5908], ["C", 0.8329, 0.5009, 0.5911], ["C", 0.0008, 0.833, 0.5911], ["C", 0.0002, 0.3339, 0.592], ["Si", 0.1657, 0.6664, 0.5498], ["Si", 0.3331, 0.9998, 0.5498], ["Si", 0.1679, 0.1672, 0.5493], ["Si", 0.3335, 0.5003, 0.5494], ["Si", 0.4991, 0.8327, 0.5493], ["Si", 0.4996, 0.3336, 0.5495], ["Si", 0.6659, 0.6662, 0.5491], ["Si", 0.8333, 0.9996, 0.5487], ["Si", 0.6674, 0.1667, 0.5492], ["Si", 0.8336, 0.5002, 0.5493], ["Si", 0.0004, 0.8331, 0.5494], ["Si", 0.9999, 0.3338, 0.5497], ["C", 0.1667, 0.5, 0.5354], ["C", 0.3333, 0.8333, 0.5354], ["C", 0.1667, 1.0, 0.5354], ["C", 0.3333, 0.3333, 0.5354], ["C", 0.5, 0.6667, 0.5354], ["C", 0.5, 0.1667, 0.5354], ["C", 0.6667, 0.5, 0.5354], ["C", 0.8333, 0.8333, 0.5354], ["C", 0.6667, 1.0, 0.5354], ["C", 0.8333, 0.3333, 0.5354], ["C", 0.0, 0.6667, 0.5354], ["C", 0.0, 0.1667, 0.5354], ["Si", 0.1667, 0.5, 0.4936], ["Si", 0.3333, 0.8333, 0.4936], ["Si", 0.1667, 1.0, 0.4936], ["Si", 0.3333, 0.3333, 0.4936], ["Si", 0.5, 0.6667, 0.4936], ["Si", 0.5, 0.1667, 0.4936], ["Si", 0.6667, 0.5, 0.4936], ["Si", 0.8333, 0.8333, 0.4936], ["Si", 0.6667, 1.0, 0.4936], ["Si", 0.8333, 0.3333, 0.4936], ["Si", 0.0, 0.6667, 0.4936], ["Si", 0.0, 0.1667, 0.4936], ["C", 0.1667, 0.6667, 0.4797], ["C", 0.3333, 0.0, 0.4797], ["C", 0.1667, 0.1667, 0.4797], ["C", 0.3333, 0.5, 0.4797], ["C", 0.5, 0.8333, 0.4797], ["C", 0.5, 0.3333, 0.4797], ["C", 0.6667, 0.6667, 0.4797], ["C", 0.8333, 0.0, 0.4797], ["C", 0.6667, 0.1667, 0.4797], ["C", 0.8333, 0.5, 0.4797], ["C", 0.0, 0.8333, 0.4797], ["C", 0.0, 0.3333, 0.4797], ["Si", 0.1667, 0.6667, 0.438], ["Si", 0.3333, 0.0, 0.438], ["Si", 0.1667, 0.1667, 0.438], ["Si", 0.3333, 0.5, 0.438], ["Si", 0.5, 0.8333, 0.438], ["Si", 0.5, 0.3333, 0.438], ["Si", 0.6667, 0.6667, 0.438], ["Si", 0.8333, 0.0, 0.438], ["Si", 0.6667, 0.1667, 0.438], ["Si", 0.8333, 0.5, 0.438], ["Si", 0.0, 0.8333, 0.438], ["Si", 0.0, 0.3333, 0.438], ["C", 1.0, 0.5, 0.4242], ["C", 0.1667, 0.8333, 0.4242], ["C", 0.0, 0.0, 0.4242], ["C", 0.1667, 0.3333, 0.4242], ["C", 0.3333, 0.6667, 0.4242], ["C", 0.3333, 0.1667, 0.4242], ["C", 0.5, 0.5, 0.4242], ["C", 0.6667, 0.8333, 0.4242], ["C", 0.5, 1.0, 0.4242], ["C", 0.6667, 0.3333, 0.4242], ["C", 0.8333, 0.6667, 0.4242], ["C", 0.8333, 0.1667, 0.4242], ["Si", 1.0, 0.5, 0.3825], ["Si", 0.1667, 0.8333, 0.3825], ["Si", 0.0, 0.0, 0.3825], ["Si", 0.1667, 0.3333, 0.3825], ["Si", 0.3333, 0.6667, 0.3825], ["Si", 0.3333, 0.1667, 0.3825], ["Si", 0.5, 0.5, 0.3825], ["Si", 0.6667, 0.8333, 0.3825], ["Si", 0.5, 1.0, 0.3825], ["Si", 0.6667, 0.3333, 0.3825], ["Si", 0.8333, 0.6667, 0.3825], ["Si", 0.8333, 0.1667, 0.3825], ["C", 0.1667, 0.6667, 0.3685], ["C", 0.3333, 0.0, 0.3685], ["C", 0.1667, 0.1667, 0.3685], ["C", 0.3333, 0.5, 0.3685], ["C", 0.5, 0.8333, 0.3685], ["C", 0.5, 0.3333, 0.3685], ["C", 0.6667, 0.6667, 0.3685], ["C", 0.8333, 0.0, 0.3685], ["C", 0.6667, 0.1667, 0.3685], ["C", 0.8333, 0.5, 0.3685], ["C", 0.0, 0.8333, 0.3685], ["C", 0.0, 0.3333, 0.3685], ["H", 0.1667, 0.6667, 0.3449], ["H", 0.3333, 0.0, 0.3449], ["H", 0.1667, 0.1667, 0.3449], ["H", 0.3333, 0.5, 0.3449], ["H", 0.5, 0.8333, 0.3449], ["H", 0.5, 0.3333, 0.3449], ["H", 0.6667, 0.6667, 0.3449], ["H", 0.8333, 0.0, 0.3449], ["H", 0.6667, 0.1667, 0.3449], ["H", 0.8333, 0.5, 0.3449], ["H", 0.0, 0.8333, 0.3449], ["H", 0.0, 0.3333, 0.3449], ["Si", 0.9997, 0.5074, 0.0004], ["Si", 0.1706, 0.8385, 0.9998], ["Si", 0.0059, 0.0027, 0.9992], ["Si", 0.1683, 0.3358, 0.999], ["Si", 0.3282, 0.6661, 0.9999], ["Si", 0.3376, 0.1698, 0.0005], ["Si", 0.4999, 0.5071, 0.9999], ["Si", 0.6668, 0.8358, 0.9998], ["Si", 0.5016, 0.9995, 0.9982], ["Si", 0.6662, 0.3395, 0.9994], ["Si", 0.8317, 0.6693, 0.9988], ["Si", 0.8336, 0.1732, 0.9988], ["C", 0.1664, 0.6702, 0.0148], ["C", 0.3377, 0.003, 0.0141], ["C", 0.1686, 0.1693, 0.0139], ["C", 0.3321, 0.5015, 0.0142], ["C", 0.4988, 0.8334, 0.0136], ["C", 0.5014, 0.3398, 0.0141], ["C", 0.6681, 0.6707, 0.0141], ["C", 0.8365, 0.0057, 0.0124], ["C", 0.6668, 0.1703, 0.013], ["C", 0.832, 0.5038, 0.0142], ["C", 0.9998, 0.8348, 0.0136], ["C", 0.0007, 0.3373, 0.0132], ["Si", 0.1667, 0.6674, 0.0556], ["Si", 0.3344, 0.0003, 0.0552], ["Si", 0.1669, 0.167, 0.0552], ["Si", 0.3329, 0.4999, 0.0554], ["Si", 0.5, 0.8332, 0.0551], ["Si", 0.5004, 0.3346, 0.0554], ["Si", 0.667, 0.6676, 0.0554], ["Si", 0.8333, 0.0005, 0.0548], ["Si", 0.6666, 0.1673, 0.0548], ["Si", 0.8329, 0.5008, 0.0554], ["Si", 0.9998, 0.8334, 0.0551], ["Si", 0.0001, 0.3338, 0.055], ["C", 0.1667, 0.5, 0.0693], ["C", 0.3333, 0.8333, 0.0693], ["C", 0.1667, 1.0, 0.0693], ["C", 0.3333, 0.3333, 0.0693], ["C", 0.5, 0.6667, 0.0693], ["C", 0.5, 0.1667, 0.0693], ["C", 0.6667, 0.5, 0.0693], ["C", 0.8333, 0.8333, 0.0693], ["C", 0.6667, 1.0, 0.0693], ["C", 0.8333, 0.3333, 0.0693], ["C", 0.0, 0.6667, 0.0693], ["C", 0.0, 0.1667, 0.0693], ["Si", 0.1667, 0.5, 0.1111], ["Si", 0.3333, 0.8333, 0.1111], ["Si", 0.1667, 1.0, 0.1111], ["Si", 0.3333, 0.3333, 0.1111], ["Si", 0.5, 0.6667, 0.1111], ["Si", 0.5, 0.1667, 0.1111], ["Si", 0.6667, 0.5, 0.1111], ["Si", 0.8333, 0.8333, 0.1111], ["Si", 0.6667, 1.0, 0.1111], ["Si", 0.8333, 0.3333, 0.1111], ["Si", 0.0, 0.6667, 0.1111], ["Si", 0.0, 0.1667, 0.1111], ["C", 0.1667, 0.6667, 0.125], ["C", 0.3333, 0.0, 0.125], ["C", 0.1667, 0.1667, 0.125], ["C", 0.3333, 0.5, 0.125], ["C", 0.5, 0.8333, 0.125], ["C", 0.5, 0.3333, 0.125], ["C", 0.6667, 0.6667, 0.125], ["C", 0.8333, 0.0, 0.125], ["C", 0.6667, 0.1667, 0.125], ["C", 0.8333, 0.5, 0.125], ["C", 0.0, 0.8333, 0.125], ["C", 0.0, 0.3333, 0.125], ["Si", 0.1667, 0.6667, 0.1667], ["Si", 0.3333, 0.0, 0.1667], ["Si", 0.1667, 0.1667, 0.1667], ["Si", 0.3333, 0.5, 0.1667], ["Si", 0.5, 0.8333, 0.1667], ["Si", 0.5, 0.3333, 0.1667], ["Si", 0.6667, 0.6667, 0.1667], ["Si", 0.8333, 0.0, 0.1667], ["Si", 0.6667, 0.1667, 0.1667], ["Si", 0.8333, 0.5, 0.1667], ["Si", 0.0, 0.8333, 0.1667], ["Si", 0.0, 0.3333, 0.1667], ["C", 1.0, 0.5, 0.1804], ["C", 0.1667, 0.8333, 0.1804], ["C", 0.0, 0.0, 0.1804], ["C", 0.1667, 0.3333, 0.1804], ["C", 0.3333, 0.6667, 0.1804], ["C", 0.3333, 0.1667, 0.1804], ["C", 0.5, 0.5, 0.1804], ["C", 0.6667, 0.8333, 0.1804], ["C", 0.5, 1.0, 0.1804], ["C", 0.6667, 0.3333, 0.1804], ["C", 0.8333, 0.6667, 0.1804], ["C", 0.8333, 0.1667, 0.1804], ["Si", 1.0, 0.5, 0.2222], ["Si", 0.1667, 0.8333, 0.2222], ["Si", 0.0, 0.0, 0.2222], ["Si", 0.1667, 0.3333, 0.2222], ["Si", 0.3333, 0.6667, 0.2222], ["Si", 0.3333, 0.1667, 0.2222], ["Si", 0.5, 0.5, 0.2222], ["Si", 0.6667, 0.8333, 0.2222], ["Si", 0.5, 1.0, 0.2222], ["Si", 0.6667, 0.3333, 0.2222], ["Si", 0.8333, 0.6667, 0.2222], ["Si", 0.8333, 0.1667, 0.2222], ["C", 0.1667, 0.6667, 0.2361], ["C", 0.3333, 0.0, 0.2361], ["C", 0.1667, 0.1667, 0.2361], ["C", 0.3333, 0.5, 0.2361], ["C", 0.5, 0.8333, 0.2361], ["C", 0.5, 0.3333, 0.2361], ["C", 0.6667, 0.6667, 0.2361], ["C", 0.8333, 0.0, 0.2361], ["C", 0.6667, 0.1667, 0.2361], ["C", 0.8333, 0.5, 0.2361], ["C", 0.0, 0.8333, 0.2361], ["C", 0.0, 0.3333, 0.2361], ["H", 0.1667, 0.6667, 0.2598], ["H", 0.3333, 0.0, 0.2598], ["H", 0.1667, 0.1667, 0.2598], ["H", 0.3333, 0.5, 0.2598], ["H", 0.5, 0.8333, 0.2598], ["H", 0.5, 0.3333, 0.2598], ["H", 0.6667, 0.6667, 0.2598], ["H", 0.8333, 0.0, 0.2598], ["H", 0.6667, 0.1667, 0.2598], ["H", 0.8333, 0.5, 0.2598], ["H", 0.0, 0.8333, 0.2598], ["H", 0.0, 0.3333, 0.2598], ["O", 0.4204, 0.4936, 0.909], ["Y", 0.5493, 0.3792, 0.6723], ["O", 0.08, 0.5883, 0.9041], ["O", 0.1719, 0.8424, 0.9648], ["O", 0.1082, 0.9319, 0.7932], ["O", 0.1306, 0.5359, 0.8457], ["Y", 0.492, 0.4222, 0.8006], ["Y", 0.9143, 0.501, 0.7379], ["O", 0.5203, 0.0055, 0.6406], ["O", 0.6946, 0.6415, 0.7934], ["O", 0.8228, 0.6712, 0.6401], ["O", 0.7697, 0.4728, 0.6985], ["O", 0.3673, 0.9884, 0.7436], ["O", 0.8991, 0.4846, 0.7875], ["O", 0.3328, 0.547, 0.704], ["Y", 0.6433, 0.8246, 0.799], ["O", 0.2165, 0.7201, 0.7802], ["Y", 0.0235, 0.3872, 0.9318], ["O", 0.6943, 0.7341, 0.6958], ["Y", 0.8351, 0.9402, 0.6723], ["O", 0.0295, 0.1908, 0.9113], ["La", 0.1143, 0.9455, 0.7404], ["O", 0.3002, 0.4364, 0.7892], ["O", 0.009, 0.0105, 0.6394], ["O", 0.7147, 0.8494, 0.9036], ["O", 0.1228, 0.1602, 0.7546], ["O", 0.8341, 0.1784, 0.9621], ["Y", 0.5136, 0.2359, 0.7382], ["O", 0.0976, 0.4461, 0.7464], ["O", 0.5065, 0.5273, 0.9642], ["O", 0.987, 0.4983, 0.6437], ["Y", 0.8867, 0.4696, 0.8712], ["Y", 0.5897, 0.9753, 0.7364], ["O", 0.347, 0.175, 0.9653], ["O", 0.7724, 0.0528, 0.7059], ["Y", 0.9385, 0.189, 0.7411], ["O", 0.5012, 0.2208, 0.7884], ["La", 0.7684, 0.2436, 0.6752], ["O", 0.1739, 0.3361, 0.6411], ["O", 0.996, 0.5183, 0.9649], ["O", 0.9122, 0.7045, 0.7475], ["Y", 0.2004, 0.7662, 0.8698], ["Y", 0.4702, 0.692, 0.9327], ["O", 0.1003, 0.6395, 0.7042], ["Y", 0.3499, 0.9553, 0.7955], ["Y", 0.1471, 0.48, 0.673], ["O", 0.3547, 0.9623, 0.8435], ["Y", 0.9262, 0.6961, 0.7989], ["O", 0.8365, 0.9229, 0.8339], ["O", 0.527, 0.756, 0.7531], ["O", 0.5761, 0.0662, 0.8877], ["O", 0.4388, 0.8446, 0.6996], ["Y", 0.6182, 0.1691, 0.9307], ["O", 0.3169, 0.6578, 0.9645], ["La", 0.2519, 0.2183, 0.9272], ["O", 0.348, 0.2524, 0.7051], ["Y", 0.8861, 0.8053, 0.8733], ["O", 0.5841, 0.9994, 0.7906], ["Y", 0.9646, 0.6911, 0.6735], ["Y", 0.1701, 0.1687, 0.6711], ["O", 0.5206, 0.4443, 0.748], ["O", 0.1672, 0.3344, 0.9632], ["O", 0.0345, 0.9306, 0.6924], ["O", 0.6643, 0.8353, 0.6397], ["O", 0.971, 0.6929, 0.846], ["O", 0.0872, 0.8732, 0.8963], ["O", 0.666, 0.3307, 0.6401], ["Y", 0.1187, 0.4857, 0.7973], ["O", 0.4976, 0.2668, 0.9083], ["O", 0.8244, 0.3255, 0.9089], ["O", 0.4141, 0.3449, 0.8453], ["O", 0.6622, 0.3469, 0.9636], ["O", 0.3926, 0.7404, 0.8904], ["Y", 0.8612, 0.0188, 0.9359], ["O", 0.0136, 0.0056, 0.9632], ["Y", 0.7334, 0.2453, 0.7976], ["Y", 0.5931, 0.8957, 0.8694], ["O", 0.1651, 0.8315, 0.6434], ["O", 0.7423, 0.246, 0.745], ["O", 0.0623, 0.268, 0.6978], ["O", 0.3182, 0.6541, 0.642], ["O", 0.3476, 0.1711, 0.6434], ["Y", 0.6875, 0.6765, 0.7414], ["O", 0.5138, 0.9929, 0.9628], ["O", 0.8407, 0.1442, 0.6407], ["O", 0.8053, 0.6018, 0.8983], ["O", 0.5074, 0.7137, 0.8366], ["Y", 0.2861, 0.69, 0.7353], ["O", 0.5433, 0.1663, 0.6938], ["O", 0.4974, 0.5085, 0.6426], ["O", 0.8216, 0.6625, 0.9628], ["La", 0.3401, 0.5139, 0.8619], ["Y", 0.2856, 0.3795, 0.7383], ["Y", 0.6272, 0.4836, 0.9299], ["O", 0.8357, 0.9543, 0.7661], ["Y", 0.4944, 0.1923, 0.862], ["O", 0.709, 0.3144, 0.8417], ["Y", 0.3679, 0.9693, 0.6722], ["Y", 0.0137, 0.7082, 0.9344], ["O", 0.9437, 0.2395, 0.7947], ["Y", 0.4984, 0.6989, 0.6724], ["Y", 0.0015, 0.0688, 0.8008]]}, "structure_after_r2scan": {"lattice_angstrom": [[9.228, 5.328, 0.0], [-9.228, 5.328, 0.0], [0.0, 0.0, 45.32]], "sites_fractional": [["Si", 0.9969, 0.498, 0.6056], ["Si", 0.1653, 0.8304, 0.6058], ["Si", 0.0005, 0.9991, 0.6034], ["Si", 0.1688, 0.3313, 0.6044], ["Si", 0.3287, 0.6621, 0.6052], ["Si", 0.3367, 0.1652, 0.6059], ["Si", 0.4993, 0.4995, 0.6055], ["Si", 0.6649, 0.8316, 0.6039], ["Si", 0.5051, 0.9996, 0.6046], ["Si", 0.6678, 0.3318, 0.6042], ["Si", 0.8309, 0.6689, 0.6046], ["Si", 0.8369, 0.1625, 0.6039], ["C", 0.164, 0.6641, 0.5915], ["C", 0.3345, 0.998, 0.5921], ["C", 0.1698, 0.1657, 0.591], ["C", 0.3336, 0.499, 0.591], ["C", 0.4971, 0.8298, 0.5911], ["C", 0.5004, 0.3327, 0.5916], ["C", 0.6642, 0.6649, 0.5906], ["C", 0.8327, 0.9961, 0.5898], ["C", 0.6699, 0.1663, 0.5907], ["C", 0.833, 0.5008, 0.5914], ["C", 0.001, 0.8324, 0.5908], ["C", 0.0018, 0.3336, 0.5913], ["Si", 0.166, 0.6661, 0.5496], ["Si", 0.3332, 0.9995, 0.5497], ["Si", 0.1677, 0.1666, 0.5493], ["Si", 0.3336, 0.5, 0.5493], ["Si", 0.4991, 0.8324, 0.5493], ["Si", 0.4997, 0.3332, 0.5495], ["Si", 0.6659, 0.6661, 0.5492], ["Si", 0.8329, 0.999, 0.5488], ["Si", 0.6672, 0.1665, 0.5491], ["Si", 0.8335, 0.5003, 0.5494], ["Si", 0.0003, 0.833, 0.5493], ["Si", 0.0004, 0.3338, 0.5494], ["C", 0.1667, 0.5, 0.5354], ["C", 0.3333, 0.8333, 0.5354], ["C", 0.1667, 1.0, 0.5354], ["C", 0.3333, 0.3333, 0.5354], ["C", 0.5, 0.6667, 0.5354], ["C", 0.5, 0.1667, 0.5354], ["C", 0.6667, 0.5, 0.5354], ["C", 0.8333, 0.8333, 0.5354], ["C", 0.6667, 1.0, 0.5354], ["C", 0.8333, 0.3333, 0.5354], ["C", 0.0, 0.6667, 0.5354], ["C", 0.0, 0.1667, 0.5354], ["Si", 0.1667, 0.5, 0.4936], ["Si", 0.3333, 0.8333, 0.4936], ["Si", 0.1667, 1.0, 0.4936], ["Si", 0.3333, 0.3333, 0.4936], ["Si", 0.5, 0.6667, 0.4936], ["Si", 0.5, 0.1667, 0.4936], ["Si", 0.6667, 0.5, 0.4936], ["Si", 0.8333, 0.8333, 0.4936], ["Si", 0.6667, 1.0, 0.4936], ["Si", 0.8333, 0.3333, 0.4936], ["Si", 0.0, 0.6667, 0.4936], ["Si", 0.0, 0.1667, 0.4936], ["C", 0.1667, 0.6667, 0.4797], ["C", 0.3333, 0.0, 0.4797], ["C", 0.1667, 0.1667, 0.4797], ["C", 0.3333, 0.5, 0.4797], ["C", 0.5, 0.8333, 0.4797], ["C", 0.5, 0.3333, 0.4797], ["C", 0.6667, 0.6667, 0.4797], ["C", 0.8333, 0.0, 0.4797], ["C", 0.6667, 0.1667, 0.4797], ["C", 0.8333, 0.5, 0.4797], ["C", 0.0, 0.8333, 0.4797], ["C", 0.0, 0.3333, 0.4797], ["Si", 0.1667, 0.6667, 0.438], ["Si", 0.3333, 0.0, 0.438], ["Si", 0.1667, 0.1667, 0.438], ["Si", 0.3333, 0.5, 0.438], ["Si", 0.5, 0.8333, 0.438], ["Si", 0.5, 0.3333, 0.438], ["Si", 0.6667, 0.6667, 0.438], ["Si", 0.8333, 0.0, 0.438], ["Si", 0.6667, 0.1667, 0.438], ["Si", 0.8333, 0.5, 0.438], ["Si", 0.0, 0.8333, 0.438], ["Si", 0.0, 0.3333, 0.438], ["C", 1.0, 0.5, 0.4242], ["C", 0.1667, 0.8333, 0.4242], ["C", 0.0, 0.0, 0.4242], ["C", 0.1667, 0.3333, 0.4242], ["C", 0.3333, 0.6667, 0.4242], ["C", 0.3333, 0.1667, 0.4242], ["C", 0.5, 0.5, 0.4242], ["C", 0.6667, 0.8333, 0.4242], ["C", 0.5, 1.0, 0.4242], ["C", 0.6667, 0.3333, 0.4242], ["C", 0.8333, 0.6667, 0.4242], ["C", 0.8333, 0.1667, 0.4242], ["Si", 1.0, 0.5, 0.3825], ["Si", 0.1667, 0.8333, 0.3825], ["Si", 0.0, 0.0, 0.3825], ["Si", 0.1667, 0.3333, 0.3825], ["Si", 0.3333, 0.6667, 0.3825], ["Si", 0.3333, 0.1667, 0.3825], ["Si", 0.5, 0.5, 0.3825], ["Si", 0.6667, 0.8333, 0.3825], ["Si", 0.5, 1.0, 0.3825], ["Si", 0.6667, 0.3333, 0.3825], ["Si", 0.8333, 0.6667, 0.3825], ["Si", 0.8333, 0.1667, 0.3825], ["C", 0.1667, 0.6667, 0.3685], ["C", 0.3333, 0.0, 0.3685], ["C", 0.1667, 0.1667, 0.3685], ["C", 0.3333, 0.5, 0.3685], ["C", 0.5, 0.8333, 0.3685], ["C", 0.5, 0.3333, 0.3685], ["C", 0.6667, 0.6667, 0.3685], ["C", 0.8333, 0.0, 0.3685], ["C", 0.6667, 0.1667, 0.3685], ["C", 0.8333, 0.5, 0.3685], ["C", 0.0, 0.8333, 0.3685], ["C", 0.0, 0.3333, 0.3685], ["H", 0.1667, 0.6667, 0.3449], ["H", 0.3333, 0.0, 0.3449], ["H", 0.1667, 0.1667, 0.3449], ["H", 0.3333, 0.5, 0.3449], ["H", 0.5, 0.8333, 0.3449], ["H", 0.5, 0.3333, 0.3449], ["H", 0.6667, 0.6667, 0.3449], ["H", 0.8333, 0.0, 0.3449], ["H", 0.6667, 0.1667, 0.3449], ["H", 0.8333, 0.5, 0.3449], ["H", 0.0, 0.8333, 0.3449], ["H", 0.0, 0.3333, 0.3449], ["Si", 0.9985, 0.5047, 0.0002], ["Si", 0.169, 0.8365, 0.9991], ["Si", 0.0038, 0.9996, 0.9984], ["Si", 0.1667, 0.333, 0.9985], ["Si", 0.325, 0.6623, 0.9998], ["Si", 0.3377, 0.1685, 0.0001], ["Si", 0.4977, 0.5057, 0.9998], ["Si", 0.665, 0.8334, 0.0086], ["Si", 0.5017, 0.9971, 0.9986], ["Si", 0.6654, 0.3376, 0.9995], ["Si", 0.8324, 0.6674, 0.9988], ["Si", 0.8319, 0.1717, 0.9987], ["C", 0.1651, 0.6688, 0.0144], ["C", 0.3369, 0.0008, 0.0134], ["C", 0.167, 0.1664, 0.013], ["C", 0.3304, 0.4993, 0.0138], ["C", 0.4963, 0.8299, 0.0142], ["C", 0.5007, 0.3392, 0.0137], ["C", 0.6676, 0.668, 0.0144], ["C", 0.8345, 0.0031, 0.0123], ["C", 0.6658, 0.1684, 0.0129], ["C", 0.8315, 0.502, 0.0139], ["C", 0.9991, 0.8337, 0.0131], ["C", 0.9998, 0.335, 0.0128], ["Si", 0.166, 0.6667, 0.0554], ["Si", 0.3342, 0.0002, 0.055], ["Si", 0.1671, 0.1664, 0.0549], ["Si", 0.332, 0.4988, 0.0552], ["Si", 0.4982, 0.8324, 0.0564], ["Si", 0.4998, 0.3343, 0.0552], ["Si", 0.6669, 0.6659, 0.0565], ["Si", 0.8343, 0.0011, 0.0559], ["Si", 0.6664, 0.1677, 0.0549], ["Si", 0.8333, 0.5005, 0.0553], ["Si", 0.0003, 0.8332, 0.0549], ["Si", 0.9999, 0.334, 0.0548], ["C", 0.1667, 0.5, 0.0693], ["C", 0.3333, 0.8333, 0.0693], ["C", 0.1667, 1.0, 0.0693], ["C", 0.3333, 0.3333, 0.0693], ["C", 0.5, 0.6667, 0.0693], ["C", 0.5, 0.1667, 0.0693], ["C", 0.6667, 0.5, 0.0693], ["C", 0.8333, 0.8333, 0.0693], ["C", 0.6667, 1.0, 0.0693], ["C", 0.8333, 0.3333, 0.0693], ["C", 0.0, 0.6667, 0.0693], ["C", 0.0, 0.1667, 0.0693], ["Si", 0.1667, 0.5, 0.1111], ["Si", 0.3333, 0.8333, 0.1111], ["Si", 0.1667, 1.0, 0.1111], ["Si", 0.3333, 0.3333, 0.1111], ["Si", 0.5, 0.6667, 0.1111], ["Si", 0.5, 0.1667, 0.1111], ["Si", 0.6667, 0.5, 0.1111], ["Si", 0.8333, 0.8333, 0.1111], ["Si", 0.6667, 1.0, 0.1111], ["Si", 0.8333, 0.3333, 0.1111], ["Si", 0.0, 0.6667, 0.1111], ["Si", 0.0, 0.1667, 0.1111], ["C", 0.1667, 0.6667, 0.125], ["C", 0.3333, 0.0, 0.125], ["C", 0.1667, 0.1667, 0.125], ["C", 0.3333, 0.5, 0.125], ["C", 0.5, 0.8333, 0.125], ["C", 0.5, 0.3333, 0.125], ["C", 0.6667, 0.6667, 0.125], ["C", 0.8333, 0.0, 0.125], ["C", 0.6667, 0.1667, 0.125], ["C", 0.8333, 0.5, 0.125], ["C", 0.0, 0.8333, 0.125], ["C", 0.0, 0.3333, 0.125], ["Si", 0.1667, 0.6667, 0.1667], ["Si", 0.3333, 0.0, 0.1667], ["Si", 0.1667, 0.1667, 0.1667], ["Si", 0.3333, 0.5, 0.1667], ["Si", 0.5, 0.8333, 0.1667], ["Si", 0.5, 0.3333, 0.1667], ["Si", 0.6667, 0.6667, 0.1667], ["Si", 0.8333, 0.0, 0.1667], ["Si", 0.6667, 0.1667, 0.1667], ["Si", 0.8333, 0.5, 0.1667], ["Si", 0.0, 0.8333, 0.1667], ["Si", 0.0, 0.3333, 0.1667], ["C", 1.0, 0.5, 0.1804], ["C", 0.1667, 0.8333, 0.1804], ["C", 0.0, 0.0, 0.1804], ["C", 0.1667, 0.3333, 0.1804], ["C", 0.3333, 0.6667, 0.1804], ["C", 0.3333, 0.1667, 0.1804], ["C", 0.5, 0.5, 0.1804], ["C", 0.6667, 0.8333, 0.1804], ["C", 0.5, 1.0, 0.1804], ["C", 0.6667, 0.3333, 0.1804], ["C", 0.8333, 0.6667, 0.1804], ["C", 0.8333, 0.1667, 0.1804], ["Si", 1.0, 0.5, 0.2222], ["Si", 0.1667, 0.8333, 0.2222], ["Si", 0.0, 0.0, 0.2222], ["Si", 0.1667, 0.3333, 0.2222], ["Si", 0.3333, 0.6667, 0.2222], ["Si", 0.3333, 0.1667, 0.2222], ["Si", 0.5, 0.5, 0.2222], ["Si", 0.6667, 0.8333, 0.2222], ["Si", 0.5, 1.0, 0.2222], ["Si", 0.6667, 0.3333, 0.2222], ["Si", 0.8333, 0.6667, 0.2222], ["Si", 0.8333, 0.1667, 0.2222], ["C", 0.1667, 0.6667, 0.2361], ["C", 0.3333, 0.0, 0.2361], ["C", 0.1667, 0.1667, 0.2361], ["C", 0.3333, 0.5, 0.2361], ["C", 0.5, 0.8333, 0.2361], ["C", 0.5, 0.3333, 0.2361], ["C", 0.6667, 0.6667, 0.2361], ["C", 0.8333, 0.0, 0.2361], ["C", 0.6667, 0.1667, 0.2361], ["C", 0.8333, 0.5, 0.2361], ["C", 0.0, 0.8333, 0.2361], ["C", 0.0, 0.3333, 0.2361], ["H", 0.1667, 0.6667, 0.2598], ["H", 0.3333, 0.0, 0.2598], ["H", 0.1667, 0.1667, 0.2598], ["H", 0.3333, 0.5, 0.2598], ["H", 0.5, 0.8333, 0.2598], ["H", 0.5, 0.3333, 0.2598], ["H", 0.6667, 0.6667, 0.2598], ["H", 0.8333, 0.0, 0.2598], ["H", 0.6667, 0.1667, 0.2598], ["H", 0.8333, 0.5, 0.2598], ["H", 0.0, 0.8333, 0.2598], ["H", 0.0, 0.3333, 0.2598], ["O", 0.3938, 0.4635, 0.9091], ["Y", 0.5486, 0.3715, 0.6725], ["O", 0.0603, 0.5681, 0.9035], ["O", 0.1668, 0.8398, 0.9638], ["O", 0.1062, 0.9082, 0.7932], ["O", 0.1251, 0.5154, 0.8447], ["Y", 0.4855, 0.3956, 0.8003], ["Y", 0.9087, 0.4779, 0.7374], ["O", 0.5195, 0.0034, 0.6407], ["O", 0.687, 0.6147, 0.7933], ["O", 0.8281, 0.6818, 0.6405], ["O", 0.772, 0.4492, 0.6977], ["O", 0.3602, 0.9612, 0.7438], ["O", 0.889, 0.4588, 0.7871], ["O", 0.3249, 0.5266, 0.7032], ["Y", 0.641, 0.7997, 0.7998], ["O", 0.2098, 0.6956, 0.78], ["Y", 0.0153, 0.3757, 0.9322], ["O", 0.6802, 0.6888, 0.6947], ["Y", 0.8319, 0.8979, 0.6723], ["O", 0.0196, 0.1786, 0.9094], ["La", 0.1071, 0.9189, 0.74], ["O", 0.2929, 0.4116, 0.7897], ["O", 0.003, 0.0048, 0.6393], ["O", 0.6848, 0.8295, 0.905], ["O", 0.1176, 0.137, 0.7537], ["O", 0.8319, 0.1702, 0.962], ["Y", 0.5013, 0.2083, 0.7377], ["O", 0.0919, 0.4235, 0.7463], ["O", 0.5107, 0.5377, 0.9642], ["O", 0.9912, 0.498, 0.6427], ["Y", 0.8646, 0.4431, 0.8724], ["Y", 0.5878, 0.9488, 0.737], ["O", 0.3529, 0.1757, 0.9646], ["O", 0.7662, 0.0154, 0.7056], ["Y", 0.9326, 0.1641, 0.7401], ["O", 0.493, 0.193, 0.7881], ["La", 0.7512, 0.2104, 0.6751], ["O", 0.1758, 0.3287, 0.6407], ["O", 0.9934, 0.5131, 0.9644], ["O", 0.9055, 0.6803, 0.7477], ["Y", 0.18, 0.7338, 0.8685], ["Y", 0.4502, 0.6686, 0.9305], ["O", 0.0971, 0.6216, 0.7045], ["Y", 0.3445, 0.9295, 0.7954], ["Y", 0.1402, 0.462, 0.6721], ["O", 0.36, 0.9284, 0.8439], ["Y", 0.9186, 0.6727, 0.7988], ["O", 0.8396, 0.8939, 0.8318], ["O", 0.5211, 0.7291, 0.7531], ["O", 0.5568, 0.0442, 0.8907], ["O", 0.4355, 0.8274, 0.6997], ["Y", 0.6048, 0.1568, 0.9321], ["O", 0.3168, 0.6587, 0.9645], ["La", 0.2374, 0.1996, 0.9273], ["O", 0.34, 0.2359, 0.7053], ["Y", 0.8673, 0.7783, 0.8723], ["O", 0.5799, 0.9734, 0.7906], ["Y", 0.9634, 0.6635, 0.6717], ["Y", 0.1659, 0.156, 0.6705], ["O", 0.5149, 0.4194, 0.7482], ["O", 0.1652, 0.33, 0.9624], ["O", 0.0364, 0.9077, 0.6918], ["O", 0.6599, 0.8298, 0.6402], ["O", 0.953, 0.6629, 0.8462], ["O", 0.0685, 0.8528, 0.8949], ["O", 0.6683, 0.3291, 0.6404], ["Y", 0.1094, 0.4601, 0.7967], ["O", 0.4884, 0.2535, 0.9076], ["O", 0.8126, 0.2988, 0.9092], ["O", 0.4013, 0.3149, 0.8445], ["O", 0.6618, 0.3429, 0.9634], ["O", 0.3671, 0.7094, 0.8889], ["Y", 0.8495, 0.0136, 0.933], ["O", 0.9989, 0.0002, 0.9621], ["Y", 0.7257, 0.22, 0.7973], ["Y", 0.5589, 0.8739, 0.869], ["O", 0.1631, 0.824, 0.6425], ["O", 0.7334, 0.2168, 0.7441], ["O", 0.0528, 0.2507, 0.6973], ["O", 0.3161, 0.6485, 0.6418], ["O", 0.3451, 0.1663, 0.643], ["Y", 0.6803, 0.6519, 0.7416], ["O", 0.5197, 0.98, 0.9636], ["O", 0.8474, 0.1528, 0.6394], ["O", 0.7846, 0.5767, 0.898], ["O", 0.5092, 0.6898, 0.8378], ["Y", 0.281, 0.6707, 0.7349], ["O", 0.5283, 0.1485, 0.693], ["O", 0.4977, 0.5009, 0.6422], ["O", 0.8177, 0.6606, 0.9627], ["La", 0.3294, 0.4865, 0.8605], ["Y", 0.28, 0.3601, 0.7382], ["Y", 0.6129, 0.4679, 0.9307], ["O", 0.8306, 0.9278, 0.7656], ["Y", 0.4809, 0.1665, 0.8627], ["O", 0.6943, 0.2826, 0.8419], ["Y", 0.3596, 0.9493, 0.6717], ["Y", 0.0056, 0.6981, 0.9347], ["O", 0.9362, 0.2142, 0.7938], ["Y", 0.4921, 0.6817, 0.6719], ["Y", 0.9996, 0.0467, 0.7999]]}, "definitions": "The barrier for holes is the channel's valence edge less the insulator's, and that for electrons is the insulator's conduction edge less the channel's. By our own rule, the glass's valence edge passes over one filled level for every 20 anions, which in oxides usually puts it 0.2 to 0.7 eV under the highest, and with nitrogen can put it further. Its conduction edge passes over up to as many empty levels that are spread over fewer than ten atoms.", "notes_on_the_results": {"caveats": ["Half or more of this design's stacks partly crystallised, so its mean barriers aren't those of a wholly amorphous insulator."]}, "run_times": ["r²SCAN and HSE06 on the channel's crystal (8 atoms): 8 s on 16 vCPUs (Intel Xeon).", "melt, quench and vibrations of the glass with PET-MAD, 6 runs (100 atoms): 885 to 1,551 s each on 4 vCPUs (AMD EPYC, Intel Xeon).", "r²SCAN relaxation of the glass in the DFT code, 6 runs (100 atoms): 104 to 495 s each on 16 vCPUs (AMD EPYC, Intel Xeon).", "levels of the glass in the DFT code, once with HSE06 and twice with dielectric-dependent PBE0, 6 runs (100 atoms): 211 to 516 s each on 16 vCPUs (AMD EPYC, Intel Xeon).", "melt and quench of the insulator on the channel with PET-MAD, 10 runs (270 atoms): 835 to 1,070 s each on 16 vCPUs (AMD EPYC, Intel Xeon).", "r²SCAN relaxation of the stack in the DFT code, 10 runs (366 atoms): 202 to 827 s each on 16 vCPUs (Intel Xeon)."]}